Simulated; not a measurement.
{"film": "amorphous Ga–Zn oxide (Ga:Zn = 1:5)", "defect": "one added H", "method": "Plane-wave PAW DFT in VASP 6.6.1, with the potentials In_d, Ga_d_GW, Zn, O and H, at 450 eV, in a periodic amorphous cell of about 72 metal atoms, made self-consistent at the one k-point (¼, ¼, ¼). Each run begins with a rough one in PBEsol, which in a charged cell gives a BRMIX warning, as it starts from neutral atoms. Every run is a single point at a structure that r²SCAN relaxed in our DFT code, in a cell that a learned potential had quenched. A defect's structure is a minimum from a search about one site. It needn't be the lowest there, nor its charge the stable one. The cell has one defect for about 100 O, and a uniform background cancels any charge. Its O are matched to the perfect film's by the least movement, which also names any vacant site, and a distance from the defect is from the nearest of that site and its H. r²SCAN and LAK are meta-GGAs, and HSE06 is a screened hybrid. A shift is a core electron's binding energy, as XPS sees it, less its element's mean in the perfect cell. An initial-state shift has no hole, and is that of the depth of r²SCAN's 1s level, for the metals too. A shift with the hole comes from the cost in total energy of taking an electron from one atom's O 1s, In 3d, Ga 2p or Zn 2p shell and out of the cell, while the valence electrons relax, without spin, and the atoms and the other core electrons are held. That cost less the 1s level's depth is set against its mean over eight O, or two atoms of that metal, drawn at random from the perfect cell, and the difference is added to the initial-state shift. A defect's cell is aligned with the perfect one on the levels of the half of the atoms that lie furthest from the defect. The atoms described are any hydroxyl's O, the nearest metal to any H on metal and, where electrons are trapped, the nearby metal or pair of metals whose spheres gain most s electrons in r²SCAN. Beside an H, those must also match the metals that hold the electrons in our DFT code. If that leaves no O or no metal, the most changed one is added, which is that within 4 Å whose 1s level the defect moves most, up or down. In, Ga and Zn count as bonded to O within 2.65, 2.35 and 2.5 Å, and to H within 2.45, 2.2 and 2.25, and H to O within 1.3.", "film's_making": "The film is modelled by 7 cubic, periodic and stoichiometric cells of 150 atoms, with no surface and no hydrogen of their own. A learned potential cooled each from a melt, at 30 K/ps from 1,900 to 700 K, at no pressure. Most compositions were cooled more slowly, but those like this one then tend to crystallise. 1 more of this film's cells was dropped for beginning to crystallise. r²SCAN relaxed the cells to zero pressure, though a cube keeps a shear stress of about 1 GPa, and aged them: it put a vacancy (neutral, and +2) or a proton at each O, or a hydride beside each metal atom, relaxed, undid that and relaxed again, and kept any form that was over 0.04 eV lower with no O–O or metal–metal bond. A wider search can still find lower ones. A sputtered or ALD film isn't made so, and its structure may differ.", "known_errors": "An initial-state shift can have the wrong sign beside a defect: in our first 450 or so defects, r²SCAN's hole added 0.4 to 1.0 eV at a hydroxyl, and took 0.3 to 1.0 eV from a metal with trapped electrons, 0.2 ± 0.1 from a hydride's metal and 0.1 ± 0.2 from an O beside a vacancy. Beside a charged defect that was alone, with no free carriers, the shifts would be roughly 0.2 eV higher for each positive charge and lower for each negative one, which can be 100% of them, and that isn't added. The few drawn atoms leave the zero of the shifts with a hole unsure by about 0.04 eV, or 8% of a shift of 0.5 eV. In five defects' cells, a cutoff of 600 eV or four k-points moved r²SCAN's shifts by at most 0.01 eV, or 2% of their mean size. Between gases, such shifts were within about 5% of those of PySCF with all electrons, though each metal had only two or three gases. No larger cell was tried, and no second code has repeated a film.", "lab_check": "Against hydroxyls' measured O 1s shifts in eight crystalline hydroxides and oxyhydroxides, r²SCAN's were 14% (0.16 eV) off on average, mostly too small, which passes our bar of 25%. LAK's and HSE06's were 12% off. In amorphous InGaZnO₄, ZnGa₂O₄ and ZnAl₂O₄, seven separations of O 1s from a metal's line, less the same in that metal's own oxide, were 92% (0.23 eV) off in r²SCAN, which misses that bar, though the sources themselves scatter by 0.1 to 0.3 eV. The shifts of metal–metal bonds in GaSe and InSe had the right sign and were 33% too small, but are too few for a test. No shift at a vacancy or a hydride was checked.", "series": "XPS shifts: added H atoms in amorphous Ga–Zn oxide (Ga:Zn = 1:5)", "cell": {"name": "cell 1, site 76", "atoms_with_no_defect": "Ga12 Zn60 O78", "side_Å": 12.43, "film's_density_g/cm³": 5.27}, "charge": "−1", "hydrogen_is": "a hydroxyl", "atoms_within_4_Å_of_the_defect_or_described_below,_by_their_numbers_in_this_cell,_xyz_in_Å": "H 150: 0.00 0.00 0.00; O 117: -0.75 0.12 0.64; O 83: 1.36 -0.59 -1.01; Zn 30: 0.38 0.64 2.28; Zn 45: -1.01 -1.59 1.51; Zn 32: 0.72 -2.33 -0.79; Zn 46: 0.55 0.38 -2.54; O 104: 1.82 1.52 1.39; O 132: 0.36 -3.00 0.94; O 76: 0.25 -1.22 3.00; O 108: -1.10 1.35 -2.76; Zn 14: 3.22 -0.60 -0.39; Zn 37: 1.24 3.14 0.47; O 111: -2.21 -1.84 -2.15; Zn 57: -2.22 2.47 1.47; Zn 40: -2.26 2.44 -1.55; Zn 27: -3.63 0.51 0.50; Zn 18: -2.52 -0.09 -2.78; O 139: -0.50 3.36 1.61; Zn 21: 1.67 -2.60 2.33; O 125: 1.64 3.27 -1.42; O 149: -3.61 0.90 -1.40; O 105: 0.56 -1.31 -3.73; Zn 16: -3.28 0.74 3.01", "about_this_form": ["A wider search in r²SCAN has since found a lower form at this site and charge.", "In r²SCAN this form's highest filled level lies over the conduction edge or within 0.3 eV of it, so in a larger cell the band may take its electrons.", "Its H is bonded as at charge +1, and metals nearby trap the two further electrons. Except in Ga-rich films with no In, such forms nearly always lie over their site's form at +1 in HSE06, even with the Fermi level at the conduction edge.", "The film doesn't go back once this defect is undone, so its changes include a lasting rearrangement."], "atoms": [{"line": "O 1s of atom 117", "is": "a hydroxyl's O", "neighbours_(and_how_many_O_each_metal_has)": "Zn at 1.93 Å (4 O), Zn at 2.06 Å (4 O); H at 0.988 Å", "from_the_defect_Å": 0.99, "in_the_perfect_film": "Zn at 1.92 Å (3 O), Zn at 2.02 Å (4 O), Zn at 2.06 Å (4 O), Zn at 2.15 Å (4 O)", "moved_from_there_Å": 1.75, "initial-state_shift_in_r²SCAN_eV": 0.11, "of_which_the_change_from_the_perfect_film_eV": -0.52, "shift_with_the_hole_eV": {"r²SCAN": 0.43, "LAK": 0.53, "HSE06": 0.41}}, {"line": "Zn 2p of atom 16", "is": "a metal with a share of the trapped electrons", "neighbours": "O at 1.88 and 2.07 Å; nearest metal Zn at 2.54 Å", "from_the_defect_Å": 4.51, "in_the_perfect_film": "O at 1.83, 1.92 and 2.06 Å; nearest metal Zn at 2.81 Å", "moved_from_there_Å": 0.27, "s_electrons_gained_in_r²SCAN": 0.07, "initial-state_shift_in_r²SCAN_eV": 0.96, "of_which_the_change_from_the_perfect_film_eV": -0.07, "shift_with_the_hole_eV": {"r²SCAN": 0.23, "LAK": 0.19, "HSE06": 0.15}}, {"line": "Zn 2p of atom 27", "is": "a metal with a share of the trapped electrons", "neighbours": "O at 1.94, 2.00 and 2.16 Å; nearest metal Zn at 2.54 Å", "from_the_defect_Å": 3.7, "in_the_perfect_film": "O at 1.88, 1.95, 2.06 and 2.09 Å; nearest metal Zn at 2.82 Å", "moved_from_there_Å": 0.34, "s_electrons_gained_in_r²SCAN": 0.05, "initial-state_shift_in_r²SCAN_eV": 0.46, "of_which_the_change_from_the_perfect_film_eV": 0.46, "shift_with_the_hole_eV": {"r²SCAN": -0.09, "LAK": -0.13, "HSE06": -0.19}}], "other_atoms_within_4_Å": {"columns": "the atom (and its neighbours), its distance from the defect in Å, its initial-state shift in r²SCAN, and the change in that from the perfect film, in eV", "rows": ["O 83 (Zn3) 1.80 -0.18 0.19", "Zn 30 (4 O, was 3 O) 2.40 -0.42 -0.96", "Zn 45 (4 O) 2.41 0.26 -0.33", "Zn 32 (3 O) 2.57 0.56 0.17", "Zn 46 (4 O) 2.63 -0.01 0.10", "O 104 (GaZn2) 2.75 -0.42 -0.38", "O 132 (Zn4) 3.17 -0.03 -0.12", "O 76 (Zn4) 3.25 -0.34 -0.43", "O 108 (Zn4) 3.26 0.34 -0.06", "Zn 14 (4 O) 3.30 0.25 0.08", "Zn 37 (4 O) 3.41 -0.12 -0.07", "O 111 (Zn3) 3.59 -0.86 -0.15", "Zn 57 (3 O, was 4 O) 3.64 0.37 0.35", "Zn 40 (4 O) 3.67 0.24 -0.03", "Zn 18 (4 O) 3.75 -0.48 0.00", "O 139 (Zn4) 3.76 -0.09 -0.14", "Zn 21 (5 O) 3.87 0.25 -0.14", "O 125 (Zn3) 3.93 -0.48 0.00", "O 149 (Zn4) 3.97 -0.32 -0.12", "O 105 (Zn4) 3.99 -0.29 0.03"]}, "initial-state_shifts_in_r²SCAN_of_the_cell's_77_O_other_than_a_hydroxyl's": {"mean_change_from_the_perfect_film_of_the_10_within_4_Å_eV": -0.12, "greatest_eV": {"here": 1.11, "at_the_same_sites_in_the_perfect_film": 1.14}, "number_over_+0.8_eV": {"here": 2, "at_the_same_sites_in_the_perfect_film": 1}}, "rough_addition_to_the_shifts_beside_the_defect_if_it_were_alone,_with_no_background_or_free_carriers,_as_a_point_charge_in_the_film's_calculated_static_permittivity_eV": -0.25, "mean_seconds_for_one_hole_on_16_vCPUs,_with_the_last_two_starting_from_r²SCAN's_orbitals": {"the start in PBEsol": 180, "r²SCAN": 231, "LAK": 314, "HSE06": 2313}, "run_times": ["r²SCAN ground state, with core levels and field gradients, in VASP, 2 runs (150 to 151 atoms): 291 to 453 s each on 16 vCPUs (AMD EPYC, Intel Xeon).", "single points with a core hole in r²SCAN, then LAK, then HSE06, in VASP, 3 runs (151 atoms): 2,289 to 3,750 s each on 16 vCPUs (AMD EPYC, Intel Xeon).", "LAK ground state, with core levels and field gradients, in VASP (151 atoms): 502 s on 16 vCPUs (AMD EPYC).", "HSE06 ground state, with core levels and field gradients, in VASP (151 atoms): 2,927 s on 16 vCPUs (AMD EPYC)."]}